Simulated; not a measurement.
{"formula": "Ba2CaCoFe2F14", "space_group": "C2/c", "property": "electric field gradients and quadrupole couplings", "method": {"name": "r²SCAN+U (U = 2.3 eV on Co and 2.5 eV on Fe)", "program": "dft", "known_error": "In our tests on 74 crystals, none a known magnet or with a U, 83 quadrupole couplings lay typically 10% from the measured ones, but small ones can be far off, and in four salts with nearly degenerate d orbitals Fe's Mössbauer splittings were mostly 1.6 to 3 times too large."}, "notes": ["The gradients are for atoms at rest. Vzz is the tensor's principal value of largest size. A coupling is the size of eQVzz/h, for the isotope's tabulated quadrupole moment Q (Stone, IAEA, INDC(NDS)-0833, 2021). A site's number counts its element's sites in the structure's order.", "The gradients are those of the magnetic state, whose order, uneven filling of the orbitals or slight distortion can give a site a gradient or an asymmetry that the structure's symmetry forbids. Where it makes a site's atoms differ, the largest is given. An NQR line leaves out the hyperfine field of that order, which would split it.", "The remaining notes are on the crystal's structure and ground state.", "In our tests on five chlorides and bromides, the gap in r²SCAN with a U was up to 1.5 eV too narrow. We have tested no fluoride, whose gap may be several eV too narrow.", "r²SCAN+U can choose the wrong magnetic order, or give one to a crystal that really has none."], "caution": "Some of these results are doubtful; see the notes after them.", "values": {"sites": {"Ba": {"Vzz_1e21_V_per_m2": 5.66, "asymmetry": 0.53, "isotope": "137Ba", "quadrupole_coupling_size_MHz": 32.3, "highest_NQR_line_MHz": 16.9}, "Ca": {"Vzz_1e21_V_per_m2": -3.08, "asymmetry": 0.95, "isotope": "43Ca", "quadrupole_coupling_size_MHz": 3.04, "highest_NQR_line_MHz": 0.588}, "Co": {"Vzz_1e21_V_per_m2": 8.79, "asymmetry": 0.37, "Vzz_axis": "at 66° to its shortest bond (to F)", "isotope": "59Co", "quadrupole_coupling_size_MHz": 89.3, "highest_NQR_line_MHz": 18.9}, "Fe": {"Vzz_1e21_V_per_m2": -2.82, "asymmetry": 0.76}, "F1": {"Vzz_1e21_V_per_m2": 6.3, "asymmetry": 0.47}, "F2": {"Vzz_1e21_V_per_m2": 5.73, "asymmetry": 0.61}, "F3": {"Vzz_1e21_V_per_m2": 7.64, "asymmetry": 0.71}, "F4": {"Vzz_1e21_V_per_m2": 5.81, "asymmetry": 0.54}, "F5": {"Vzz_1e21_V_per_m2": 5.48, "asymmetry": 0.1}, "F6": {"Vzz_1e21_V_per_m2": 5.12, "asymmetry": 0.19}, "F7": {"Vzz_1e21_V_per_m2": 4.93, "asymmetry": 0.38}}}, "structure": {"cell": {"a": 13.73, "b": 5.35, "c": 14.85, "beta": 91.01}, "sites": [["Ba", "8f", 0.1926, 0.4513, 0.1197], ["Ca", "4e", 0, 0.9415, 0.25], ["Co", "4a", 0, 0, 0], ["Fe", "8f", 0.1172, 0.4926, 0.3764], ["F", "8f", 0.0119, 0.4102, 0.6577], ["F", "8f", 0.0551, 0.0891, 0.1199], ["F", "8f", 0.0836, 0.3141, 0.4848], ["F", "8f", 0.1238, 0.2001, 0.9524], ["F", "8f", 0.1267, 0.2144, 0.2957], ["F", "8f", 0.1609, 0.2883, 0.778], ["F", "8f", 0.2497, 0.0528, 0.586]], "relaxed_in": "r²SCAN+U (U = 2.3 eV on Co and 2.5 eV on Fe)", "starting_structure": "a calculated one from the Materials Project"}, "ground_state": {"method": "r²SCAN+U", "program": "dft", "energy_above_hull_meV_per_atom": 0, "magnetic_order": "ferrimagnetic", "kind_of_order_is_decided_in_this_method": false}, "notes_on_the_results": {"notes": ["By Löwdin's projections, Co's d orbitals hold 7.17 electrons, and dxy + dx²−y² − (dxz + dyz)/2 − dz² is +0.23, with z along the axis of Vzz. These counts move charge from anions to cations, so they compare only between sites with like neighbours, and to about 0.03 electron. A positive imbalance makes Vzz more positive, but uneven p orbitals, which aren't counted, often outweigh it.", "Where the asymmetry is near 1, Vzz's sign and axis say little.", "The remaining notes are on the crystal's structure and ground state.", "The magnetic order is undecided, since the lowest states are too close to rank with confidence.", "The electrons with a U may settle in several states, and this is the lowest that a search found in this cell."]}, "run_times": {"this_property": ["r²SCAN+U single point with electric field gradients (40 atoms, 80 k-points, spin-polarised): 1.8 min on 16 vCPUs (AMD EPYC).", "r²SCAN+U single point (40 atoms, 80 k-points, spin-polarised): 3.4 min on 16 vCPUs (AMD EPYC).", "Together these used 82 vCPU-minutes."]}}